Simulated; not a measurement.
{"formula": "BiTeO4", "space_group": "C2", "property": "dielectric response", "method": {"name": "r²SCAN perturbation theory, at 0 K", "program": "dft", "known_error": "In our tests of r²SCAN on salts of Pb or Bi, without spin–orbit coupling, the static permittivity was typically 17% from the measured one and up to 68% (12 crystals), and no electronic permittivity under 10 was compared with a measurement."}, "notes": ["r²SCAN can greatly overstate the polar distortion of a salt of Pb or Bi, and the frequencies and the static permittivity may then be well off.", "The indices and the reflectance, at normal incidence, hold well below the gap and above the vibrations, and the polarisability is by Clausius and Mossotti's relation. A single permittivity is a mean over directions, and the single index and the reflectance follow from the mean electronic permittivity. The principal indices are listed lowest first, and the birefringence is their spread.", "Tensors have x along a and y in the plane of a and b, and a Born tensor is that of the atom at its site's listed position, with a row for each direction of the field. An element's sites are numbered in the structure's order.", "The listed frequencies are harmonic, at Γ and transverse, with each degenerate set given once. Stability away from Γ wasn't calculated.", "The static permittivity is for a cell that keeps its shape, so it leaves out any part from a piezoelectric strain.", "The remaining notes are on the crystal's structure and ground state.", "With spin–orbit coupling a gap in r²SCAN is usually too narrow, so it needn't be nearer the real one than the gap without."], "caution": "Some of these results are doubtful; see the notes after them.", "structure": {"cell": {"a": 12.788, "b": 5.608, "c": 10.306, "beta": 114.56}, "sites": [["Bi", "2a", 0, 0, 0], ["Bi", "2b", 0, 0.0673, 0.5], ["Bi", "4c", 0.2251, 0.5085, 0.0986], ["Te", "4c", -0.0006, 0.552, 0.2493], ["Te", "4c", 0.2328, 0.6301, 0.6354], ["O", "4c", 0.0685, 0.767, 0.4058], ["O", "4c", 0.0784, 0.331, 0.9065], ["O", "4c", 0.1003, 0.6675, 0.1662], ["O", "4c", 0.0989, 0.3019, 0.3584], ["O", "4c", 0.1033, 0.7924, 0.874], ["O", "4c", 0.111, 0.4527, 0.6699], ["O", "4c", 0.1833, 0.9416, 0.6541], ["O", "4c", 0.1849, 0.148, 0.1585]], "relaxed_in": "r²SCAN", "starting_structure": "a calculated one from the Alexandria database"}, "values": {"static_permittivity": 39.2, "electronic_permittivity": 5.31, "ionic_permittivity": 33.9, "refractive_index": 2.3, "principal_refractive_indices": [2.238, 2.265, 2.403], "birefringence": 0.165, "reflectance_below_the_gap": 0.156, "electronic_polarisability_Å3_per_formula_unit": 11.8, "static_permittivity_tensor": [[61.6, 0, 13.6], [0, 26.8, 0], [13.6, 0, 29.3]], "electronic_permittivity_tensor": [[5.67, 0, 0.24], [0, 5.01, 0], [0.24, 0, 5.24]], "born_charges_e": [{"site": "Bi1", "mean": 5.21, "tensor": [[5.3, 0, 0.26], [0, 6.06, 0], [0.46, 0, 4.27]]}, {"site": "Bi2", "mean": 5.07, "tensor": [[5.2, 0, 0.1], [0, 5.62, 0], [0.2, 0, 4.4]]}, {"site": "Bi3", "mean": 4.49, "tensor": [[5.01, -0.89, 0.53], [-0.93, 3.91, -0.49], [0.23, -0.53, 4.54]]}, {"site": "Te1", "mean": 5.84, "tensor": [[5.61, 0.34, -0.19], [-0.07, 5.1, 0.47], [0.04, 0.42, 6.81]]}, {"site": "Te2", "mean": 4.75, "tensor": [[5.91, 1.26, 0.64], [1.5, 3.55, -0.1], [0.55, -0.16, 4.79]]}, {"site": "O1", "mean": -2.51, "tensor": [[-1.91, 0.67, -0.04], [0.47, -2.42, -0.91], [-0.32, -0.86, -3.21]]}, {"site": "O2", "mean": -2.45, "tensor": [[-1.99, -0.4, -0.38], [-0.42, -2.58, 0.67], [-0.53, 0.47, -2.77]]}, {"site": "O3", "mean": -2.62, "tensor": [[-3.62, 0.21, 0.81], [0.63, -2.23, 0.33], [0.64, 0.56, -2.0]]}, {"site": "O4", "mean": -2.65, "tensor": [[-3.36, 1.0, -0.32], [0.54, -2.52, 0.7], [0.1, 0.45, -2.08]]}, {"site": "O5", "mean": -2.66, "tensor": [[-2.98, -0.48, -0.29], [-0.22, -2.57, -0.44], [-0.16, -0.41, -2.45]]}, {"site": "O6", "mean": -2.59, "tensor": [[-4.02, -0.45, 0.83], [-1.16, -2.07, 0.06], [0.25, -0.29, -1.69]]}, {"site": "O7", "mean": -2.28, "tensor": [[-1.98, 0.6, -0.82], [0.56, -1.98, -0.12], [-0.77, 0.16, -2.88]]}, {"site": "O8", "mean": -2.45, "tensor": [[-1.92, -0.42, -0.96], [-0.53, -2.05, -0.1], [-0.37, 0.27, -3.39]]}], "infrared_active_frequencies_cm-1": [55, 55, 60, 63, 70, 83, 85, 87, 109, 112, 119, 119, 125, 130, 135, 153, 155, 164, 165, 170, 174, 186, 195, 197, 210, 226, 238, 250, 257, 263, 269, 270, 282, 296, 299, 328, 341, 343, 357, 358, 374, 375, 383, 389, 407, 408, 423, 431, 436, 439, 451, 490, 498, 503, 514, 539, 539, 568, 577, 603, 619, 629, 637, 657, 683, 694, 720, 723, 739], "permittivity_that_each_adds": [0.02, 4.41, 0.6, 5.88, 0.34, 1.28, 1.12, 0.26, 0.01, 2.5, 0.44, 2.38, 2.76, 0.0, 0.05, 0.5, 0.39, 1.61, 0.01, 1.2, 0.32, 0.86, 0.32, 0.0, 0.31, 0.99, 0.16, 0.03, 0.0, 0.0, 0.04, 0.69, 0.11, 0.03, 0.0, 0.89, 0.2, 0.13, 0.65, 0.36, 0.0, 0.03, 0.18, 0.05, 0.04, 0.02, 0.0, 0.26, 0.03, 0.09, 0.01, 0.11, 0.08, 0.12, 0.06, 0.06, 0.32, 0.04, 0.21, 0.0, 0.02, 0.0, 0.06, 0.16, 0.05, 0.03, 0.0, 0.01, 0.0], "other_optical_frequencies_cm-1": [], "highest_polar_longitudinal_frequency_cm-1": 741}, "measured": ["Measured on Bi2Te2O8 (phase not stated): static permittivity 39 (ceramic, microwave frequency, sintered in oxygen)."], "ground_state": {"method": "r²SCAN", "program": "dft", "energy_above_hull_meV_per_atom": 0, "magnetic_order": "none"}, "notes_on_the_results": {"notes": ["The k-mesh may be coarse for the vibrations. It wasn't refined further, since a small error in their forces would change the static permittivity by under 4%.", "Of the 33.9 that the ions add to the mean permittivity, 5.88 comes from the vibration at 63 cm⁻¹ (kinetic energy 84% Bi), 4.41 from that at 55 cm⁻¹ (68% Bi and 25% Te) and 2.76 from that at 125 cm⁻¹ (48% O, 27% Te and 25% Bi). The polar vibrations' mean frequency, weighted by what each adds and taken over inverse squares, is 88 cm⁻¹.", "The lowest optical vibration's kinetic energy is 57% Bi and 34% Te, and the highest one's 91% O.", "The remaining notes are on the crystal's structure and ground state.", "Without spin–orbit coupling, a wide gap in r²SCAN of an oxide of Bi is typically within about 10% of the measured edge of absorption."]}, "run_times": {"this_property": ["r²SCAN DFPT Γ-point phonons, permittivity and Born charges with their ground state (24 atoms, 30 k-points, further k-points of its own for the field's response): 97 s on 16 vCPUs (AMD EPYC)."]}}